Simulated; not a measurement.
{"formula": "CaIrO3", "space_group": "Cmcm", "property": "relaxed structure and ground state", "method": {"name": "RPBE", "program": "dft", "in_general": "The crystal is relaxed with density functional theory in a plane-wave PAW code, using RPBE, a GGA functional, with spin. DFT starts from a learned potential's guess (PET-MAD or PET-OMat) where that lies near the starting structure, and from the starting structure too where the guess goes far. A few collinear magnetic orders are tried wherever a moment survives, and the relaxation keeps the starting symmetry unless such an order lowers it. All this is at 0 K, for perfectly ordered crystals, without zero-point energy, spin–orbit coupling, a Hubbard U or long-range dispersion forces.", "caveats": ["The ground state's runs didn't search the filling of the open d or f shell, so a state of lower energy, perhaps with a gap, may have been missed."]}, "values": {"volume_Å3_per_atom": 11.95, "density_g_per_cm3": 7.79, "formation_energy_eV_per_atom": -1.496, "band_gap_eV": 0.0, "magnetic_order": "antiferromagnetic", "net_spin_moment_μB_per_formula_unit": 0.0, "largest_atomic_spin_moment_μB": 0.38}, "structure": {"cell": {"a": 3.229, "b": 9.994, "c": 7.408}, "sites": [["Ca", "4c", 0, 0.2503, 0.25], ["Ir", "4a", 0, 0, 0], ["O", "4c", 0, 0.9226, 0.25], ["O", "8f", 0, 0.3759, 0.5494]], "relaxed_in": "RPBE", "starting_structure": "a measured one from the Crystallography Open Database", "before_relaxation": {"space_group": "Cmcm", "cell": {"a": 3.136, "b": 9.884, "c": 7.299}, "sites": [["Ca", "4c", 0, 0.2504, 0.25], ["Ir", "4a", 0, 0, 0], ["O", "4c", 0, 0.925, 0.25], ["O", "8f", 0, 0.3728, 0.5504]]}}, "measured": ["Measured at 293 K: a = 3.136 Å, b = 9.884 Å and c = 7.299 Å (Martin et al., American Mineralogist, 2007; COD 9010357). The relaxed volume is 5.7% larger. In the measured cell, the relaxed fractional coordinates put every atom within 0.04 Å of its measured place."], "notes_on_the_results": {"notes": ["Relaxed CaIrO₃: space group Cmcm, 10 atoms in the primitive cell, 11.95 Å³ per atom, 7.79 g/cm³", "Neighbours: Ca has 8 O (2 at 2.36, 4 at 2.53 and 2 at 2.55 Å) [1 more O at 3.28 Å]. Ir has 6 O (2 at 2.01 and 4 at 2.07 Å) [IrO₆ octahedron, angles 77 to 103°]. O1 has 2 Ir at 2.01 Å (135° apart) and 2 Ca at 2.36 Å. O2 has 2 Ir at 2.07 Å (103° apart) and 3 Ca (2 at 2.53 and 1 at 2.55 Å). The shortest Ca–Ir distance is 3.11 Å, Ca–Ca 3.23 Å and Ir–Ir 3.23 Å.", "Formation energy: −1.496 eV per atom, from fcc Ca (space group Fm-3m), fcc Ir (space group Fm-3m) and O₂ molecules.", "Magnetism: antiferromagnetic, with no net moment. Spins are parallel out to 3.23 Å, and opposed in half of the Ir–Ir pairs at 3.70 Å and in half at 4.91 Å. The spins form (001) layers 3.7 Å apart, two up and two down. The moments within atomic spheres, whose radii are about 0.4 of each atom's shortest bond and so grow with it, are Ir ±0.38; O1 ±0.13 and 0.00; O2 ±0.08 μB.", "This is the lowest state found from 11 collinear starts. On the structure relaxed from parallel spins, rougher runs with fewer k-points give the states these energies in meV per Ir, by the share of Ir–Ir pairs that are opposed: none at 3.23 Å, half at 3.71 Å and all at 5.24 Å, −5.3; this order (none at 3.23 Å, half at 3.71 Å and none at 5.24 Å), −3.4; parallel, 0; none at 3.23 Å, none at 3.71 Å and all at 5.24 Å, +0.5; all at 3.23 Å, half at 3.71 Å and half at 5.24 Å (0.2 μB on Ir), +16.0. With each relaxed and with the full k-points, this state lies 7.4 meV per Ir below parallel spins. The order that is lowest in the list ends 0.2 meV per Ir above this one. The list leaves out further states, from +5.8 up.", "Band gap (RPBE): none, so it is a metal. The density of states at the Fermi level, averaged over about 0.1 eV, is 0.33 per eV per atom."]}, "run_times": {"this_calculation": ["RPBE single point, 17 runs: from 4 s (10 atoms, 162 k-points, light settings) to 28 s (20 atoms, 96 k-points, spin-polarised, light settings) on 4 vCPUs (AMD EPYC), summing to 3.4 min.", "RPBE single point, 4 runs (spin-polarised): from 10 s (10 atoms, 768 k-points) to 35 s (20 atoms, 384 k-points) on 16 vCPUs (AMD EPYC), summing to 71 s.", "RPBE relaxation, 4 runs (spin-polarised): from 13 s (10 atoms, 324 k-points, 6 steps) to 28 s (20 atoms, 192 k-points, 5 steps) on 16 vCPUs (AMD EPYC), summing to 77 s.", "RPBE relaxation (10 atoms, 324 k-points, 8 steps): 18 s on 4 vCPUs (AMD EPYC).", "RPBE single point with band energies (20 atoms, 384 k-points, bands at 188 k-points, spin-polarised): 51 s on 16 vCPUs (AMD EPYC).", "Together these used 68 vCPU-minutes."]}}